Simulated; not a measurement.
{"formula": "HfMnSi", "space_group": "Pnma", "property": "shifts of the vibrations at Γ with pressure", "method": {"name": "harmonic modes at Γ, from force constants by displacements in r²SCAN, in cells with 2% less and more volume, with the shape and atoms relaxed, in the same magnetic order", "program": "The DFT code, with our own scripts for the modes and their slopes", "known_error": "In our only test on a metal, Sb, the slope was nearly twice the measured one, while in 14 insulators without moments, half of 62 measured slopes, all under 10 cm⁻¹ per GPa, were met within 0.4."}, "notes": ["A Grüneisen parameter is −d ln ν/d ln V, and a slope is that times the frequency over the bulk modulus, both at zero pressure and 0 K.", "In our tests, two codes' Grüneisen parameters differed by up to 0.15 for lines above 170 cm⁻¹, and mostly by up to 0.4 for those from 90 to 150, and none under 90 was compared. For a line near 90 cm⁻¹ that pressure softens fast, they were −5.9 and −4.4.", "In our tests on 20 non-magnetic metals in r²SCAN, 1.5 times the k-points along each axis changed the highest line's Grüneisen parameter by 3% or less in 18, and by 10 and 14% in the other two.", "The k-points can move a metal's low modes far: in our tests a denser mesh raised one by half in one metal, and made a large imaginary one real in another.", "The values leave out spin–orbit coupling.", "The remaining notes are on the crystal's structure and ground state.", "r²SCAN can give a metal moments that are too large, or that the real one lacks, and can choose the wrong order.", "r²SCAN's large moments on Mn made several metals' volumes over 5% too large in our tests."], "caution": "Some of these results are doubtful; see the notes after them.", "values": {"highest_mode_slope_cm-1_per_GPa": 4.2, "highest_mode_gruneisen_parameter": 1.48, "least_gruneisen_parameter_of_modes_from_50_cm-1": 0.5, "modes": [{"frequency_cm-1": 101, "symmetry": "Ag", "allowed_in": "Raman", "gruneisen_parameter": 0.5, "slope_cm-1_per_GPa": 0.4, "kinetic_energy_and_motion": "Hf 74%, Mn 17%"}, {"frequency_cm-1": 107, "symmetry": "B1g", "allowed_in": "Raman", "gruneisen_parameter": 1.4, "slope_cm-1_per_GPa": 1.1, "kinetic_energy_and_motion": "Hf 92%"}, {"frequency_cm-1": 114, "symmetry": "Ag", "allowed_in": "Raman", "gruneisen_parameter": 1.1, "slope_cm-1_per_GPa": 0.9, "kinetic_energy_and_motion": "Hf 91%"}, {"frequency_cm-1": 123, "symmetry": "B3u", "allowed_in": "infrared", "gruneisen_parameter": 1.4, "slope_cm-1_per_GPa": 1.2, "kinetic_energy_and_motion": "Hf 99%"}, {"frequency_cm-1": 129, "symmetry": "Au", "allowed_in": "neither Raman nor infrared", "gruneisen_parameter": 1.6, "slope_cm-1_per_GPa": 1.5, "kinetic_energy_and_motion": "Hf 99%"}, {"frequency_cm-1": 130, "symmetry": "B1u", "allowed_in": "infrared", "gruneisen_parameter": 1.4, "slope_cm-1_per_GPa": 1.3, "kinetic_energy_and_motion": "Hf 80%"}, {"frequency_cm-1": 133, "symmetry": "B3g", "allowed_in": "Raman", "gruneisen_parameter": 1.6, "slope_cm-1_per_GPa": 1.5, "kinetic_energy_and_motion": "Hf 100%"}, {"frequency_cm-1": 136, "symmetry": "B2g", "allowed_in": "Raman", "gruneisen_parameter": 1.5, "slope_cm-1_per_GPa": 1.5, "kinetic_energy_and_motion": "Hf 99%"}, {"frequency_cm-1": 143, "symmetry": "B2g", "allowed_in": "Raman", "gruneisen_parameter": 1.7, "slope_cm-1_per_GPa": 1.7, "kinetic_energy_and_motion": "Hf 98%"}, {"frequency_cm-1": 177, "symmetry": "Au", "allowed_in": "neither Raman nor infrared", "gruneisen_parameter": 1.56, "slope_cm-1_per_GPa": 2.0, "kinetic_energy_and_motion": "Mn 88%"}, {"frequency_cm-1": 179, "symmetry": "B3u", "allowed_in": "infrared", "gruneisen_parameter": 1.29, "slope_cm-1_per_GPa": 1.7, "kinetic_energy_and_motion": "Mn 65%, Hf 26%"}, {"frequency_cm-1": 179, "symmetry": "Ag", "allowed_in": "Raman", "gruneisen_parameter": 1.01, "slope_cm-1_per_GPa": 1.3, "kinetic_energy_and_motion": "Mn 60%, Hf 26%"}, {"frequency_cm-1": 185, "symmetry": "B3g", "allowed_in": "Raman", "gruneisen_parameter": 1.34, "slope_cm-1_per_GPa": 1.8, "kinetic_energy_and_motion": "Mn 87%"}, {"frequency_cm-1": 188, "symmetry": "B1u", "allowed_in": "infrared", "gruneisen_parameter": 1.47, "slope_cm-1_per_GPa": 2.0, "kinetic_energy_and_motion": "Mn 56%, Hf 30%"}, {"frequency_cm-1": 189, "symmetry": "B2u", "allowed_in": "infrared", "gruneisen_parameter": 1.56, "slope_cm-1_per_GPa": 2.2, "kinetic_energy_and_motion": "Mn 67%, Hf 29%"}, {"frequency_cm-1": 190, "symmetry": "B1g", "allowed_in": "Raman", "gruneisen_parameter": 1.37, "slope_cm-1_per_GPa": 1.9, "kinetic_energy_and_motion": "Mn 90%"}, {"frequency_cm-1": 201, "symmetry": "B2g", "allowed_in": "Raman", "gruneisen_parameter": 1.17, "slope_cm-1_per_GPa": 1.7, "kinetic_energy_and_motion": "Mn 87%"}, {"frequency_cm-1": 203, "symmetry": "B1u", "allowed_in": "infrared", "gruneisen_parameter": 1.5, "slope_cm-1_per_GPa": 2.2, "kinetic_energy_and_motion": "Mn 76%, Hf 18%"}, {"frequency_cm-1": 222, "symmetry": "Ag", "allowed_in": "Raman", "gruneisen_parameter": 1.47, "slope_cm-1_per_GPa": 2.4, "kinetic_energy_and_motion": "Mn 84%"}, {"frequency_cm-1": 241, "symmetry": "B2g", "allowed_in": "Raman", "gruneisen_parameter": 1.63, "slope_cm-1_per_GPa": 2.9, "kinetic_energy_and_motion": "Mn 97%"}, {"frequency_cm-1": 246, "symmetry": "B3u", "allowed_in": "infrared", "gruneisen_parameter": 1.66, "slope_cm-1_per_GPa": 3.0, "kinetic_energy_and_motion": "Mn 97%"}, {"frequency_cm-1": 306, "symmetry": "B2g", "allowed_in": "Raman", "gruneisen_parameter": 1.45, "slope_cm-1_per_GPa": 3.2, "kinetic_energy_and_motion": "Si 96%; stretches Mn–Si"}, {"frequency_cm-1": 323, "symmetry": "B3u", "allowed_in": "infrared", "gruneisen_parameter": 1.49, "slope_cm-1_per_GPa": 3.5, "kinetic_energy_and_motion": "Si 95%; stretches Mn–Si"}, {"frequency_cm-1": 342, "symmetry": "Ag", "allowed_in": "Raman", "gruneisen_parameter": 1.59, "slope_cm-1_per_GPa": 4.0, "kinetic_energy_and_motion": "Si 80%, Mn 16%; stretches Mn–Si"}, {"frequency_cm-1": 343, "symmetry": "B1u", "allowed_in": "infrared", "gruneisen_parameter": 1.39, "slope_cm-1_per_GPa": 3.5, "kinetic_energy_and_motion": "Si 87%; stretches Mn–Si"}, {"frequency_cm-1": 353, "symmetry": "B2g", "allowed_in": "Raman", "gruneisen_parameter": 1.42, "slope_cm-1_per_GPa": 3.7, "kinetic_energy_and_motion": "Si 86%; stretches Mn–Si"}, {"frequency_cm-1": 365, "symmetry": "Ag", "allowed_in": "Raman", "gruneisen_parameter": 1.41, "slope_cm-1_per_GPa": 3.7, "kinetic_energy_and_motion": "Si 78%, Mn 21%; stretches Mn–Si"}, {"frequency_cm-1": 368, "symmetry": "B3u", "allowed_in": "infrared", "gruneisen_parameter": 1.37, "slope_cm-1_per_GPa": 3.7, "kinetic_energy_and_motion": "Si 83%, Mn 16%; stretches Mn–Si"}, {"frequency_cm-1": 377, "symmetry": "B1u", "allowed_in": "infrared", "gruneisen_parameter": 1.42, "slope_cm-1_per_GPa": 3.9, "kinetic_energy_and_motion": "Si 76%, Mn 24%; stretches Mn–Si"}, {"frequency_cm-1": 386, "symmetry": "Au", "allowed_in": "neither Raman nor infrared", "gruneisen_parameter": 1.45, "slope_cm-1_per_GPa": 4.1, "kinetic_energy_and_motion": "Si 89%; stretches Mn–Si"}, {"frequency_cm-1": 388, "symmetry": "B3g", "allowed_in": "Raman", "gruneisen_parameter": 1.53, "slope_cm-1_per_GPa": 4.3, "kinetic_energy_and_motion": "Si 87%; stretches Mn–Si"}, {"frequency_cm-1": 389, "symmetry": "B1g", "allowed_in": "Raman", "gruneisen_parameter": 1.51, "slope_cm-1_per_GPa": 4.3, "kinetic_energy_and_motion": "Si 89%; stretches Mn–Si"}, {"frequency_cm-1": 391, "symmetry": "B2u", "allowed_in": "infrared", "gruneisen_parameter": 1.48, "slope_cm-1_per_GPa": 4.2, "kinetic_energy_and_motion": "Si 85%; stretches Mn–Si"}], "bulk_modulus_GPa": 137, "percent_change_of_axes_for_1_percent_of_volume": {"a": 0.33, "b": 0.3, "c": 0.37}}, "structure": {"cell": {"a": 6.454, "b": 3.815, "c": 7.617}, "sites": [["Hf", "4c", 0.0244, 0.25, 0.1767], ["Mn", "4c", 0.1464, 0.25, 0.5607], ["Si", "4c", 0.2705, 0.25, 0.8728]], "relaxed_in": "r²SCAN", "starting_structure": "a calculated one from the Materials Project"}, "ground_state": {"method": "r²SCAN", "program": "dft", "energy_above_hull_meV_per_atom": 0, "magnetic_order": "antiferromagnetic"}, "notes_on_the_results": {"notes": ["If it's really a metal, free electrons largely hide the infrared lines.", "A separate calculation of its harmonic spectrum, by frozen waves, found no imaginary mode at its own wavevectors.", "The remaining notes are on the crystal's structure and ground state.", "Against the structure on which the magnetic orders were first compared, the lowest one's relaxation strains the crystal by up to 2.1% and shifts atoms by up to 0.08 Å."]}, "run_times": {"this_property": ["r²SCAN relaxation in a fixed cell, 6 runs (12 atoms, 480 k-points, spin-polarised): from 39 s (1 step) to 1.8 min (4 steps) on 16 vCPUs (AMD EPYC), summing to 7.6 min.", "r²SCAN finite-difference Γ-point phonons with their ground state, 3 runs (12 atoms, 480 k-points, spin-polarised): 22 to 44 min each on 16 vCPUs, summing to 94 min.", "Together these used 27 vCPU-hours."]}}